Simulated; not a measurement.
{"material": "amorphous SiO₂/largely crystalline HfO₂ with an oxide layer of Sc, at 3.6×10¹⁴ cations/cm²", "family": "thinner and thicker dipole layers between amorphous silica and largely crystalline hafnia", "design": {"dopant": "Sc", "codopant": null, "share": 50, "cations": 4}, "added_cations_1e14_per_cm2": {"Sc": 3.63}, "method": "Learned potentials made this structure. NEP89 quenched the two films, and PET-MAD relaxed them, and then, with every mass set to 25 u, melted the middle of the stack at 5000 K, held it at 3200 K for 4.5 ps, cooled it to 1400 K in 9 ps and then to 100 K, and relaxed it. r²SCAN at 500 eV (PAW, Γ point, dipole correction) then relaxed it for up to 12 steps, towards 0.12 eV/Å. Atoms tagged 0 stayed where the potentials put them, and those tagged 2 moved as one body. The undoped stacks' and crystalline oxides' values were calculated beforehand in the DFT code, with the same PAW files. A threshold shift is the vacuum step of a blank, which is the same stack with a layer of HfO₂, less this stack's. The blank's layer has as many cations as this one. What HSE06 adds to the blank is taken from a blank with eight. No cell was tested for whether bonds still join the silica to the hafnia.", "check_against_measurements": "At this dose the method failed its check. With La, Al and Y, mean shifts from the blank were 0.165 V off, where predicting no shift gives 0.166, though the three came out in the measured order. From the stack with no layer, which wasn't the check's zero, they were 0.05 V off. The measured values were interpolated or scaled from other doses, and the other elements and quantities are unchecked at this one. Measured with Sc alone, in other stacks: −0.05 V for a whole film of its oxide, with fixed charge taken out (Adachi et al., ECS Transactions 11(4), 157, 2007).", "limits": "There is no silicon channel, gate metal or fixed charge, and the layer was put at the interface by hand. The potentials have no explicit long-range electrostatics. PET-MAD's energies favour large dipoles more than r²SCAN's do, so it probably exaggerates differences between layers. The slab's free faces can set its gap. The melt's height is fixed by an assumed volume for each oxide, which the added thickness mostly repeats.", "note": "This is one small glass. Its step scatters from glass to glass by 0.6 to 1.2 V, depending on the layer, so only the mean of many is a prediction. A state's shares are as the DFT code divides it among the atoms, and another division would give other shares.", "zero_of_the_shifts": "The blank only adds HfO₂ to HfO₂, which should shift nothing, yet its vacuum step lies 0.21 ± 0.05 V from that of the stack with no layer, for an unknown cause. So the zero of these shifts is unsure by about that much, and those from the blank were mostly more negative than the measured ones. This layer's mean shift is negative from the blank and positive from the stack with no layer, so the calculation doesn't show which way it moves a threshold.", "threshold_shift_of_all_cells_V": {"mean": -0.007, "standard_error": 0.067, "cells": 128, "mean_from_the_stack_with_no_layer": 0.206}, "r2SCAN": {"vacuum_step_hafnia_less_silica_eV": -2.128, "slab_gap_eV": 4.028, "highest_filled_state_shares": {"O": 0.94, "Si": 0.0, "Hf": 0.04, "Sc": 0.01}, "lowest_empty_state_shares": {"O": 0.38, "Si": 0.0, "Hf": 0.59, "Sc": 0.02}, "threshold_shift_V": 0.529, "largest_force_left_eV_per_angstrom": 0.088, "dopants": {"Sc": {"effective_coordination_number": 5.03, "oxygen_bond_angstrom": 2.066, "share_of_its_oxygens_on_Si": 0.11, "share_of_its_oxygens_on_Hf": 0.94}}, "Si_O_Si_bridges": 44, "oxygens_on_one_Si": 8, "O_O_bonds": 0}, "structure_from_the_learned_potentials": {"cell_angstrom": [10.5, 10.5, 28.0], "elements": "O O Si O O Si O Si Si O O O Si O O O O O O O O O O Si O O O O O Si Si O Si Si O O O O Si O O O O Si Si O Si Si Si O O Si Si O Si O O O Si O O O Si O Si O O Si O O O Si O O Hf O O O Hf O Hf O O O O O O Hf O O Hf O O O O O Hf O Hf O Hf O Hf O Hf Hf O Hf Hf Hf O Hf O O Hf O O Hf O Hf O Hf O O O O O O O O Hf Hf O Hf O O O O Hf O Hf O O O Sc O Sc O O O Sc Sc O O", "tags": "1011100100000111101111000110011001011110001000101000001011010010000110101212212112111221121111211222112222122221212121221122122111121112222112121111111111", "positions_angstrom": [[6.892, 7.937, 11.599], [4.267, 9.809, 8.94], [3.286, 1.613, 11.896], [6.565, 9.795, 16.949], [2.972, 0.714, 10.583], [1.011, 0.326, 6.893], [6.202, 9.382, 7.02], [9.327, 10.192, 12.232], [4.406, 6.244, 7.362], [1.91, 1.123, 5.792], [3.037, 5.492, 7.753], [6.726, 3.792, 5.332], [10.164, 8.204, 6.78], [1.157, 6.531, 10.083], [1.046, 7.59, 12.446], [5.802, 10.352, 13.954], [9.298, 1.227, 11.791], [7.624, 4.59, 7.75], [2.313, 8.764, 10.391], [0.247, 9.965, 12.996], [3.032, 0.932, 13.333], [4.801, 2.289, 11.8], [8.337, 10.475, 8.011], [10.288, 6.881, 9.322], [7.386, 8.302, 9.059], [1.794, 3.984, 9.517], [9.036, 9.377, 10.868], [5.408, 3.419, 7.614], [9.9, 5.67, 8.316], [2.009, 7.376, 11.162], [4.311, 5.959, 12.708], [10.489, 1.35, 7.599], [3.357, 1.663, 6.318], [1.183, 3.799, 11.022], [8.288, 2.269, 6.679], [10.089, 3.503, 10.924], [1.204, 4.858, 12.317], [5.914, 5.468, 16.452], [8.048, 8.126, 10.517], [9.252, 4.658, 5.828], [2.946, 2.609, 7.6], [0.332, 9.541, 6.167], [2.146, 2.738, 11.747], [2.288, 4.052, 7.928], [7.985, 3.82, 6.36], [8.599, 2.178, 9.314], [5.922, 3.44, 11.57], [4.647, 9.438, 7.399], [2.781, 10.036, 9.511], [0.233, 6.815, 6.146], [1.908, 10.267, 8.118], [6.268, 4.406, 8.604], [8.918, 1.454, 7.917], [4.84, 5.424, 5.996], [8.821, 2.494, 10.925], [10.433, 8.205, 8.395], [3.02, 5.634, 16.936], [6.086, 3.799, 10.024], [7.622, 9.087, 7.674], [9.086, 6.889, 10.405], [4.16, 0.255, 6.546], [5.475, 5.844, 8.57], [0.792, 8.596, 13.717], [4.175, 7.852, 7.152], [10.364, 5.351, 6.784], [8.543, 8.26, 6.621], [1.026, 4.237, 6.927], [1.758, 4.681, 13.83], [3.308, 5.321, 13.868], [4.233, 2.712, 5.402], [7.493, 2.991, 11.802], [5.255, 3.833, 6.018], [2.859, 2.799, 16.931], [6.765, 0.758, 22.607], [3.012, 2.587, 18.933], [6.768, 4.257, 22.617], [1.514, 0.756, 22.608], [8.207, 0.924, 18.542], [2.81, 9.498, 22.239], [2.252, 8.669, 14.383], [6.309, 7.283, 16.822], [9.535, 2.506, 20.848], [3.04, 8.308, 18.759], [0.295, 5.747, 17.586], [2.95, 0.498, 18.694], [9.207, 7.758, 22.66], [6.813, 6.004, 20.656], [6.003, 0.98, 15.567], [7.206, 7.913, 15.075], [6.81, 9.508, 20.65], [1.974, 6.473, 18.552], [0.266, 0.71, 19.02], [1.849, 4.231, 18.793], [5.811, 8.173, 18.801], [6.814, 2.514, 20.654], [1.135, 5.647, 14.992], [1.25, 4.204, 16.656], [1.562, 6.002, 20.656], [2.812, 2.502, 22.241], [6.766, 7.759, 22.609], [7.665, 9.435, 18.595], [4.84, 3.548, 18.729], [8.061, 9.504, 22.234], [4.282, 9.5, 20.848], [0.148, 0.756, 21.134], [8.062, 2.504, 22.238], [4.459, 8.084, 16.416], [8.062, 6.005, 22.241], [2.811, 6.0, 22.243], [0.147, 7.755, 21.135], [3.955, 7.752, 22.666], [2.804, 1.402, 15.262], [3.96, 4.25, 22.668], [1.732, 3.258, 14.645], [5.396, 7.752, 21.138], [8.113, 7.546, 17.752], [4.284, 6.002, 20.855], [9.783, 1.175, 17.154], [1.514, 7.752, 22.611], [0.151, 4.255, 21.138], [6.467, 2.604, 16.761], [4.465, 9.614, 18.039], [9.206, 0.752, 22.659], [9.533, 9.506, 20.842], [1.191, 0.499, 16.453], [3.954, 0.747, 22.661], [1.564, 2.512, 20.654], [5.547, 0.633, 19.049], [10.202, 3.064, 16.944], [0.393, 7.874, 19.03], [6.348, 8.583, 13.394], [5.401, 4.254, 21.142], [3.387, 6.55, 11.503], [1.376, 9.67, 18.34], [10.161, 8.199, 14.855], [4.287, 2.504, 20.854], [1.56, 9.503, 20.652], [9.21, 4.253, 22.662], [5.396, 0.752, 21.136], [1.601, 7.916, 16.837], [2.953, 7.171, 15.5], [1.517, 4.254, 22.616], [8.34, 0.88, 15.658], [9.534, 6.005, 20.852], [4.851, 3.852, 16.589], [4.627, 2.428, 15.042], [8.589, 9.461, 15.302], [4.857, 7.204, 13.581], [8.224, 9.662, 13.292], [9.539, 9.503, 17.286], [10.06, 7.461, 16.96], [6.68, 2.211, 18.624], [4.195, 0.272, 16.322], [5.401, 4.821, 12.303]]}, "structure_after_r2SCAN": {"cell_angstrom": [10.5, 10.5, 28.0], "elements": "O O Si O O Si O Si Si O O O Si O O O O O O O O O O Si O O O O O Si Si O Si Si O O O O Si O O O O Si Si O Si Si Si O O Si Si O Si O O O Si O O O Si O Si O O Si O O O Si O O Hf O O O Hf O Hf O O O O O O Hf O O Hf O O O O O Hf O Hf O Hf O Hf O Hf Hf O Hf Hf Hf O Hf O O Hf O O Hf O Hf O Hf O O O O O O O O Hf Hf O Hf O O O O Hf O Hf O O O Sc O Sc O O O Sc Sc O O", "tags": "1011100100000111101111000110011001011110001000101000001011010010000110101212212112111221121111211222112222122221212121221122122111121112222112121111111111", "positions_angstrom": [[6.985, 8.057, 11.574], [4.267, 9.809, 8.94], [3.267, 1.702, 11.811], [7.134, 10.058, 16.713], [3.062, 0.764, 10.521], [1.011, 0.326, 6.893], [6.202, 9.382, 7.02], [9.537, 10.261, 12.093], [4.406, 6.244, 7.362], [1.91, 1.123, 5.792], [3.037, 5.492, 7.753], [6.726, 3.792, 5.332], [10.164, 8.204, 6.78], [1.204, 6.542, 10.019], [1.184, 7.543, 12.402], [6.14, 10.615, 13.757], [9.42, 1.314, 11.743], [7.624, 4.59, 7.75], [2.283, 8.829, 10.37], [0.519, 10.015, 12.719], [3.247, 1.03, 13.266], [4.69, 2.543, 11.69], [8.337, 10.475, 8.011], [10.288, 6.881, 9.322], [7.386, 8.302, 9.059], [1.81, 3.97, 9.513], [9.124, 9.472, 10.74], [5.408, 3.419, 7.614], [9.9, 5.67, 8.316], [2.088, 7.392, 11.067], [4.471, 6.157, 12.581], [10.489, 1.35, 7.599], [3.357, 1.663, 6.318], [1.157, 3.792, 10.994], [8.288, 2.269, 6.679], [10.035, 3.652, 10.912], [1.414, 4.89, 12.214], [6.373, 5.725, 16.286], [8.128, 8.205, 10.479], [9.252, 4.658, 5.828], [2.946, 2.609, 7.6], [0.332, 9.541, 6.167], [1.917, 2.574, 11.702], [2.288, 4.052, 7.928], [7.985, 3.82, 6.36], [8.599, 2.178, 9.314], [5.957, 3.538, 11.568], [4.647, 9.438, 7.399], [2.79, 10.073, 9.492], [0.233, 6.815, 6.146], [1.908, 10.267, 8.118], [6.268, 4.406, 8.604], [8.918, 1.454, 7.917], [4.84, 5.424, 5.996], [8.831, 2.555, 10.912], [10.433, 8.205, 8.395], [3.472, 5.915, 16.643], [6.216, 3.828, 10.028], [7.622, 9.087, 7.674], [9.129, 6.934, 10.438], [4.16, 0.255, 6.546], [5.475, 5.844, 8.57], [1.082, 8.71, 13.537], [4.175, 7.852, 7.152], [10.364, 5.351, 6.784], [8.543, 8.26, 6.621], [1.026, 4.237, 6.927], [1.937, 4.858, 13.742], [3.436, 5.615, 13.752], [4.233, 2.712, 5.402], [7.491, 2.974, 11.836], [5.255, 3.833, 6.018], [3.39, 3.094, 16.756], [7.409, 1.085, 22.385], [3.615, 2.885, 18.739], [7.412, 4.584, 22.395], [2.158, 1.083, 22.386], [8.771, 1.224, 18.291], [3.454, 9.825, 22.017], [2.584, 8.8, 14.097], [6.784, 7.519, 16.694], [10.179, 2.832, 20.626], [3.615, 8.614, 18.527], [0.825, 6.026, 17.519], [3.54, 0.809, 18.505], [9.851, 8.084, 22.438], [7.457, 6.331, 20.434], [6.501, 1.276, 15.313], [7.531, 8.067, 14.912], [7.454, 9.834, 20.428], [2.543, 6.778, 18.329], [0.849, 1.015, 18.808], [2.445, 4.538, 18.62], [6.378, 8.48, 18.626], [7.458, 2.841, 20.432], [1.226, 5.733, 14.904], [1.7, 4.453, 16.548], [2.206, 6.329, 20.434], [3.456, 2.828, 22.02], [7.41, 8.086, 22.387], [8.242, 9.747, 18.377], [5.428, 3.838, 18.482], [8.706, 9.831, 22.012], [4.926, 9.827, 20.626], [0.792, 1.082, 20.912], [8.706, 2.83, 22.016], [4.978, 8.4, 16.203], [8.706, 6.331, 22.019], [3.455, 6.326, 22.021], [0.791, 8.081, 20.913], [4.599, 8.078, 22.444], [3.272, 1.666, 15.132], [4.604, 4.577, 22.446], [2.145, 3.443, 14.546], [6.04, 8.079, 20.916], [8.644, 7.852, 17.456], [4.928, 6.329, 20.633], [10.308, 1.409, 16.895], [2.158, 8.078, 22.389], [0.795, 4.582, 20.916], [6.985, 2.88, 16.505], [5.03, 9.937, 17.854], [9.851, 1.079, 22.437], [10.178, 9.833, 20.62], [1.743, 0.751, 16.279], [4.599, 1.073, 22.439], [2.208, 2.838, 20.432], [6.177, 0.942, 18.827], [10.662, 3.321, 16.881], [0.979, 8.187, 18.836], [6.583, 8.785, 13.34], [6.045, 4.581, 20.92], [3.549, 6.687, 11.354], [1.932, 9.969, 18.137], [10.523, 8.413, 14.755], [4.931, 2.831, 20.632], [2.204, 9.83, 20.43], [9.854, 4.58, 22.44], [6.04, 1.079, 20.914], [2.122, 8.195, 16.63], [3.492, 7.474, 15.272], [2.162, 4.581, 22.394], [8.876, 1.083, 15.41], [10.179, 6.332, 20.63], [5.344, 4.099, 16.343], [5.112, 2.696, 14.775], [8.921, 9.608, 15.235], [5.046, 7.386, 13.489], [8.516, 9.714, 13.218], [10.092, 9.779, 17.139], [10.609, 7.695, 16.765], [7.278, 2.55, 18.371], [4.75, 0.592, 16.159], [5.543, 4.983, 12.249]]}, "run_times": ["melt and quench of 2 cells with the learned potential PET-MAD, 64 runs (154 atoms): 1,883 to 4,346 s each on 4 vCPUs (AMD EPYC, Intel Xeon).", "r²SCAN relaxation, 128 runs (154 atoms): 101 to 874 s each on 16 vCPUs (AMD EPYC, Intel Xeon).", "HSE06 single point, 4 runs (154 atoms): 328 to 434 s each on 16 vCPUs (AMD EPYC)."]}